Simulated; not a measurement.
{"formula": "Li6BeO4", "space_group": "P6_3mc", "property": "relaxed structure and formation energy", "method": {"name": "r²SCAN", "program": "dft", "known_error": "On oxides and halides in our tests, it missed measured formation enthalpies by 0.07 eV per atom and volumes by 1% on average. Its competing phases and elements may have used any of our builds. Put on one zero, their energies agreed within 0.13 meV per atom in nine of ten, but about one magnetic run in fifty ended in another state."}, "notes": ["A learned potential took the relaxation's first steps, and DFT finished it. No distortion of lower symmetry was looked for, except any that an order of spins or orbitals brings, so the crystal may be unstable against one.", "The hull is built from a list of measured and predicted phases of these elements, in the same method. Most of those were relaxed by a learned potential and then loosely by DFT, which in a few left the potential's cell as it was.", "A label such as Li1 counts that element's sites, in the structure's order.", "The formation energy is relative to bcc Li, hcp Be and O₂ molecules.", "The gap in r²SCAN is typically 20 to 30% too narrow, by our tests."], "structure": {"cell": {"a": 6.282, "c": 4.886}, "sites": [["Li", "6c", 0.1431, 0.8569, 0], ["Li", "6c", 0.4619, 0.5381, 0.3312], ["Be", "2b", "1/3", "2/3", 0.7248], ["O", "2b", "1/3", "2/3", 0.059], ["O", "6c", 0.1895, 0.8105, 0.613]], "relaxed_in": "r²SCAN", "before_relaxation": {"source": "a calculated one from the Alexandria database", "space_group": "P6_3mc", "cell": {"a": 6.373, "c": 4.97}, "sites": [["Li", "6c", 0.1432, 0.8568, 0], ["Li", "6c", 0.4623, 0.5377, 0.3301], ["Be", "2b", "1/3", "2/3", 0.7238], ["O", "2b", "1/3", "2/3", 0.0561], ["O", "6c", 0.1899, 0.8101, 0.6135]]}}, "values": {"formation_energy_eV_per_atom": -2.153, "energy_above_hull_meV_per_atom": 15, "cohesive_energy_eV_per_atom": 4.39, "band_gap_eV": 5.78, "gap_is_direct": true, "least_direct_gap_eV": 5.78, "density_g_per_cm3": 2.28, "volume_Å3_per_atom": 7.59, "magnetic_order": "none", "dimensions_of_bonding": 3, "is_polar": true, "nearest_neighbours_Å": {"Be–O": 1.63, "Li–O": 1.93}, "neighbours": {"Li1": "4 O (2 at 1.94, 1 at 1.96 and 1 at 2.09 Å) [LiO₄, with angles of 83, 103, 110 and 134°]", "Li2": "5 O (1 at 1.93, 2 at 2.03 and 2 at 2.25 Å) [1 more O at 2.49 Å]", "Be": "4 O (1 at 1.63 and 3 at 1.66 Å) [BeO₄ tetrahedron]", "O1": "1 Be at 1.63 Å and 6 Li (3 at 1.93 and 3 at 2.09 Å)", "O2": "1 Be at 1.66 Å and 7 Li at 1.94 to 2.25 Å"}, "shortest_distances_of_other_pairs_Å": {"Li–Be": 2.29, "Li–Li": 2.31}, "lowest_mixture_of_other_formulas": [{"formula": "Li2O", "space_group": "Fm-3m", "share_of_atoms": 0.545, "formation_energy_eV_per_atom": -1.982, "structure_is_from": "the Materials Project"}, {"formula": "Li2BeO2", "space_group": "I-42d", "share_of_atoms": 0.455, "formation_energy_eV_per_atom": -2.39, "structure_is_from": "our own calculations"}], "energy_above_that_mixture_meV_per_atom": 15}, "notes_on_the_results": {"notes": ["Through its 4 O, Li1 shares edges with 4 Li and 1 Be, and corners with 15 Li (Li–O–Li 88 to 150°) and 2 Be. Through its 5 O, Li2 shares edges with 8 Li and 2 Be, and corners with 13 Li (Li–O–Li 118 to 150°) and 1 Be. Through its 4 O, Be shares edges with 9 Li, and corners with 9 Li.", "Another structure of this formula, one built by analogy with a form of Li₆ZnO₄, in space group P4_2/nmc, lies 9 meV per atom above the crystal.", "No moments survive from a start with parallel spins.", "The band gap is direct, at Γ."]}, "run_times": {"relaxation_and_ground_state": ["The learned potential PET-MAD, first guess at the structure, which DFT may not use (22 atoms): 15 s on 4 vCPUs (AMD EPYC).", "r²SCAN single point, 2 runs (22 atoms): 18 s (80 k-points, spin-polarised) and 19 s (288 k-points) on 4 vCPUs (Intel Xeon).", "r²SCAN relaxation (22 atoms, 80 k-points, 5 steps): 14 s on 4 vCPUs (Intel Xeon).", "r²SCAN single point with band energies (22 atoms, 80 k-points, bands at 64 k-points): 4 s on 16 vCPUs (AMD EPYC).", "r²SCAN single point with band energies (22 atoms, 80 k-points, bands at 3 k-points): 9 s on 4 vCPUs (Intel Xeon).", "Together these used 6.1 vCPU-minutes."]}}